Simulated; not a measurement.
{"formula": "Co0.5Fe0.5Al", "space_group": "Pm-3m", "property": "random alloy", "of": {"alloy": "Co1-xFexAl", "x": 0.5}, "method": {"name": "r²SCAN on a special quasirandom cell of 60 atoms, at 0 K and without the entropy of mixing", "program": "The DFT code, and icet 4.0 for the arrangement", "known_error": "We have no test on such alloys, and in our tests on eight alloys of two metals, the mixing energy missed the measured or fitted one by 17 meV per atom on average, and by 48 in Cu–Au."}, "notes": ["Those differ slightly, which adds to the error of any difference between the runs, and can by itself fail a check.", "The cell's spins were started in the antiferromagnetic order that was found for FeAl. No other start was tried, so a lower state may exist, and a real alloy's spins may be disordered. The mixing energy is taken from each end member's own lowest state, which for CoAl is antiferromagnetic.", "In our tests on metals, r²SCAN made strong magnets' moments 14% too large on average, and gave moments to many that have no magnetic order, which can also shift a mixing energy.", "The distances are means over each shared site's 8 nearest atoms.", "r²SCAN puts the magnetic metals Cr, Fe and Co too low in energy beside many of their compounds, so one that has been made can seem unstable, most of all where that element is among its competing phases. In our tests, the formation energies of CoSb, Co₂P, Zr₂Co, HfCo₂, FeGe, FeSi and Cr₃Si lay about 0.1 to 0.2 eV per atom above measured ones, but those of Pt's alloys with Cr or Fe (CrPt₃, FePt, FePt₃ and Fe₃Pt) lay about as far below."], "caution": "Some of these results are doubtful; see the notes after them.", "values": {"mixing_energy_meV_per_atom": 18.6, "interaction_parameter_eV_per_shared_site": 0.149, "formation_energy_eV_per_atom": -0.349, "net_spin_moment_μB_per_atom": null, "mean_sizes_of_spin_moments_in_atomic_spheres_μB": {"Co": 0.41, "Fe": 1.63}, "density_g_per_cm3": 5.98, "volume_Å3_per_atom": 11.71, "volume_above_vegards_law_percent": -2.5, "mean_nearest_neighbour_distances_Å": {"Co–Al": 2.46, "Fe–Al": 2.5}}, "structure": {"cell": {"a": 2.861}, "sites": [[{"Co": 0.5, "Fe": 0.5}, "1a", 0, 0, 0], ["Al", "1b", 0.5, 0.5, 0.5]], "relaxed_in": "r²SCAN", "starting_structure": "one between the relaxed CoAl and FeAl, both begun in the structure of CoAl, which is a calculated one from the Materials Project"}, "ground_state": {"method": "r²SCAN", "program": "dft", "energy_above_hull_meV_per_atom": 41}, "notes_on_the_results": {"notes": ["Among measured and predicted phases the hull is of CoAl (Pm-3m), Fe3Al4 (C2/m) and Fe2Al (P-3m1), and lies 22 meV per atom below the end members in this structure, from which the mixing energy is taken.", "The mixing energy takes the end members on the cell's own k-points, and would be 18.5 meV per atom with them on their usual meshes. In our tests on small cells of metals, the k-points left errors of up to 4 meV per atom in the mixing energy.", "Of its spins, 1 of the 14 on Co ended reversed.", "The cell's net moment of 0.04 μB per atom doesn't count as a value, since it depends on how this one arrangement shares the atoms between the two directions of spin.", "The structure is the supercell's average, in CoAl's symmetry, and the atoms lie up to 0.17 Å from its sites. A learned potential took the relaxation's first steps, and DFT finished it.", "The formation energy is relative to ferromagnetic fcc Co (lower in r²SCAN than its usual form), ferromagnetic bcc Fe and fcc Al.", "Another structure of this formula, one built by analogy with a form of CoNiAl₂, in space group P4/mmm, lies 27 meV per atom below the crystal. That structure has a formation energy of −0.376 eV per atom and 11.9 Å³ per atom, and is listed with 4 atoms in its primitive cell. On its own mesh of k-points, that structure's gap is zero in r²SCAN."]}, "run_times": {"this_property": ["r²SCAN single point, 22 runs: from 2 s (2 atoms, 500 k-points, spin-polarised) to 12 s (8 atoms, 864 k-points, spin-polarised, light settings) on 4 vCPUs, summing to 2.4 min.", "r²SCAN single point, 3 runs (spin-polarised): from 17 s (4 atoms, 2,250 k-points) to 7.3 min (60 atoms, 150 k-points) on 16 vCPUs (AMD EPYC), summing to 7.9 min.", "r²SCAN relaxation, 9 runs (spin-polarised): from 8 s (2 atoms, 4,000 k-points, 6 steps) to 39 s (4 atoms, 5,488 k-points, 5 steps) on 4 vCPUs, summing to 2.2 min.", "r²SCAN relaxation, 2 runs (spin-polarised): 11 s (4 atoms, 4,056 k-points, 6 steps) and 6.7 min (60 atoms, 60 k-points, 4 steps) on 16 vCPUs (AMD EPYC).", "r²SCAN single point with band energies (4 atoms, 5,488 k-points, bands at 405 k-points, spin-polarised): 30 s on 4 vCPUs (Intel Xeon Platinum 8259CL).", "r²SCAN single point with band energies (4 atoms, 4,056 k-points, bands at 375 k-points, spin-polarised): 9 s on 16 vCPUs (AMD EPYC).", "The learned potential PET-OMat, first guess at the structure, which DFT may not use (2 atoms): 11 s on 4 vCPUs (AMD EPYC).", "r²SCAN single point, 7 runs (2 atoms, spin-polarised): from 3 s (500 k-points) to 7 s (3,456 k-points, light settings) on 4 vCPUs (AMD EPYC), summing to 34 s.", "r²SCAN relaxation (2 atoms, 3,456 k-points, spin-polarised, 5 steps): 21 s on 4 vCPUs (AMD EPYC).", "The learned potential PET-OMat, relaxations of the shaken end members, with the choice of their supercell (60 atoms): 25 s on 4 vCPUs (AMD EPYC).", "icet and the learned potential PET-OMat, search for a special quasirandom structure, and its relaxation to start DFT from (60 atoms): 18 s on 4 vCPUs (AMD EPYC).", "r²SCAN relaxation, unconverged (60 atoms, 60 k-points, spin-polarised, 6 steps): 13 min on 16 vCPUs (AMD EPYC).", "Together these used 8.0 vCPU-hours.", "Its runs, timed or not, include those on its pure end members."]}}